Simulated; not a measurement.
{"formula": "Y2Fe2Ir3B4", "space_group": "Fmmm", "property": "Mössbauer parameters", "of": {"nucleus": "193Ir"}, "method": {"name": "r²SCAN", "program": "dft", "known_error": "These runs use the DFT code's usual PAW data, as the ground state did."}, "notes": ["The hyperfine field rests on the calculated magnetic order, leaves out its orbital and dipolar parts, which can be as large, and isn't given as a value. It has hardly been tested at this nucleus, and may be several times off.", "Spin–orbit coupling is left out, which can move the gradients at and beside Ir. In our tests it moved some heavy elements' by next to nothing, and Bi's in Bi₂Se₃ by over half.", "The gradients are those of the magnetic state, whose order, uneven filling of the orbitals or slight distortion can give a site a gradient or an asymmetry that the structure's symmetry forbids.", "Where the asymmetry is near 1, the signs and Vzz's axis say little.", "The remaining notes are on the crystal's structure and ground state.", "r²SCAN puts the magnetic metals Cr, Fe and Co too low in energy beside many of their compounds, so one that has been made can seem unstable, most of all where that element is among its competing phases.", "r²SCAN can give a metal moments that are too large, or that the real one lacks, and can choose the wrong order."], "values": {"sites": {"Ir1": {"isomer_shift_mm_per_s": 0.89, "quadrupole_splitting_mm_per_s": 3.07, "Vzz_1e21_V_per_m2": 19.9, "asymmetry": 0.07, "Vzz_axis": "along a", "contact_hyperfine_field_T": null}, "Ir2": {"isomer_shift_mm_per_s": 1.14, "quadrupole_splitting_mm_per_s": 4.42, "Vzz_1e21_V_per_m2": 25.7, "asymmetry": 0.85, "Vzz_axis": "along b", "contact_hyperfine_field_T": null}}, "mean_isomer_shift_mm_per_s": 1.06}, "structure": {"cell": {"a": 5.33, "b": 9.733, "c": 11.403}, "sites": [["Y", "8i", 0, 0, 0.358], ["Fe", "8e", 0.25, 0.25, 0], ["Ir", "4a", 0, 0, 0], ["Ir", "8f", 0.25, 0.25, 0.25], ["B", "16m", 0, 0.162, 0.1275]], "relaxed_in": "r²SCAN", "starting_structure": "a calculated one from the Open Quantum Materials Database"}, "ground_state": {"method": "r²SCAN", "program": "dft", "energy_above_hull_meV_per_atom": 42, "magnetic_order": "antiferromagnetic"}, "notes_on_the_results": {"notes": ["The parameters are for atoms at rest. Velocities are for the γ ray of 73 keV. The splitting has the sign of eQVzz, for the ground level's tabulated quadrupole moment Q of +751 mb (Stone, IAEA, INDC(NDS)-0833, 2021). A site's number counts its element's sites in the structure's order.", "At Ir1 the calculation gives a contact hyperfine field of zero.", "At Ir2 the calculation gives a contact hyperfine field of size 27.9 T.", "By Löwdin's projections in the DFT code, Ir1's d orbitals hold 7.86 electrons, and dxy + dx²−y² − (dxz + dyz)/2 − dz² is −0.33, with z along the axis of Vzz; Ir2's d orbitals hold 7.86 electrons, and dxy + dx²−y² − (dxz + dyz)/2 − dz² is −0.27, with z along the axis of Vzz. These counts move charge from anions to cations, so they compare only between sites with like neighbours, and to about 0.03 electron. A positive imbalance makes Vzz more positive, but uneven p orbitals, which aren't counted, often outweigh it.", "The isomer shift is against Ir metal, from the density at the nucleus by a straight line that is fitted to the measured shifts of 7 sites. So few sites make the known error itself unsure, and five of them are complex ions, which we calculated in salts of our own choice."]}, "run_times": {"this_property": ["r²SCAN single point with electric field gradients (22 atoms, 800 k-points, spin-polarised): 4.3 min on 16 vCPUs (Intel Xeon).", "r²SCAN single point with electric field gradients on a coarser k-mesh as a check (22 atoms, 375 k-points, spin-polarised): 66 s on 16 vCPUs (Intel Xeon).", "r²SCAN single point (22 atoms, 384 k-points, spin-polarised): 1.8 min on 16 vCPUs (AMD EPYC).", "Together these used 1.9 vCPU-hours."]}}